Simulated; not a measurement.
{"formula": "MnGeP2", "space_group": "I-42d", "property": "relaxed structure and ground state", "method": {"name": "PBEsol", "program": "VASP 6.6.1", "in_general": "The crystal is relaxed with density functional theory in VASP, a plane-wave PAW code, using PBEsol, a GGA functional, with spin. DFT starts from a learned potential's guess (PET-MAD or PET-OMat) where that lies near the starting structure, and from the starting structure too where the guess goes far. A few collinear magnetic orders are tried wherever a moment survives, and the relaxation keeps the starting symmetry unless such an order lowers it. All this is at 0 K, for perfectly ordered crystals, without zero-point energy, spin–orbit coupling, a Hubbard U or long-range dispersion forces. VASP gives the energies, forces and stresses, and our own optimiser moves the atoms and the cell, with the stress corrected for the finite cutoff."}, "structure": {"cell": {"a": 5.454, "c": 10.374}, "sites": [["Mn", "4a", 0, 0, 0], ["Ge", "4b", 0, 0, 0.5], ["P", "8d", 0.2467, 0.25, 0.125]], "relaxed_in": "PBEsol", "starting_structure": "a calculated one from the Alexandria database", "before_relaxation": {"space_group": "I-42d", "cell": {"a": 5.5, "c": 10.689}, "sites": [["Mn", "4a", 0, 0, 0], ["Ge", "4b", 0, 0, 0.5], ["P", "8d", 0.2387, 0.25, 0.125]]}}, "values": {"volume_Å3_per_atom": 19.29, "density_g_per_cm3": 4.08, "formation_energy_eV_per_atom": -0.02, "band_gap_eV": 0.18, "least_direct_gap_eV": 0.3, "magnetic_order": "antiferromagnetic", "net_spin_moment_μB_per_formula_unit": 0.0, "largest_atomic_spin_moment_μB": 3.14}, "notes_on_the_results": {"notes": ["Relaxed MnGeP₂: space group I-42d, 8 atoms in the primitive cell, 19.29 Å³ per atom, 4.08 g/cm³", "Neighbours: Mn has 4 P at 2.31 Å [MnP₄ tetrahedron]. Ge has 4 P at 2.33 Å [GeP₄ tetrahedron]. P has 2 Mn at 2.31 Å and 2 Ge at 2.33 Å. The shortest Mn–Mn distance is 3.76 Å, Mn–Ge 3.76 Å and Ge–Ge 3.76 Å.", "Formation energy: −0.020 eV per atom, from α-Mn (space group I-43m, taken as ferrimagnetic, unlike the real metal), Ge (space group Fd-3m) and black P (space group Cmce; measured enthalpies usually start from red P or else from white P, which lies higher).", "Magnetism: antiferromagnetic, with no net moment. Spins are opposed in all of the Mn–Mn pairs at 3.76 Å and in none at 5.45 Å. The spins form alternating (001) layers, 2.6 Å apart. The moments within atomic spheres, whose radii are about 0.4 of each atom's shortest bond and so grow with it, are Mn ±3.14 μB.", "This is the lowest state found from 19 collinear starts. On one structure close to the final one, rougher runs with fewer k-points give the states these energies in meV per Mn, by the share of Mn–Mn pairs that are opposed: this order (all at 3.76 Å and none at 5.45 Å), −248; 3/4 at 3.76 Å and half at 5.45 Å, −183; half at 3.76 Å and all at 5.45 Å, −91; half at 3.76 Å and none at 5.45 Å, −85; parallel, 0. With each relaxed and with the full k-points, this state lies 189 meV per Mn below parallel spins. The list leaves out further states, from −28 up.", "Band gap (PBEsol): 0.18 eV, indirect, from the zone-boundary point k = (0.5, 0.5, 0.5) to the zone-boundary point k = (0, 0, 1). The least direct gap is 0.30 eV, at a point near k = (0.05, 0.01, 1). Here k is in the reciprocal axes of the conventional cell."]}, "run_times": {"this_calculation": ["The learned potential PET-OMat, first guess at the structure, which DFT may not use (8 atoms): 13 s on 4 vCPUs (AMD EPYC).", "VASP, PBEsol single point, 17 runs (8 atoms): from 20 s (147 k-points, light settings) to 2.4 min (288 k-points, spin-polarised) on 16 vCPUs, summing to 16 min.", "VASP, PBEsol single point, 11 runs (16 atoms, spin-polarised, light settings): from 83 s (72 k-points) to 2.2 min (108 k-points) on 32 vCPUs, summing to 19 min.", "The learned potential PET-OMat, finite-difference Hessian to precondition DFT's relaxation, 4 runs (8 atoms): 11 to 14 s each on 4 vCPUs (AMD EPYC), summing to 50 s.", "VASP, PBEsol relaxation, 4 runs (8 atoms, 147 k-points): from 1.8 min (5 steps) to 4.4 min (spin-polarised, 6 steps) on 16 vCPUs, summing to 12 min.", "VASP, PBEsol single point with band energies (8 atoms, 147 k-points, bands at 150 k-points, spin-polarised): 3.5 min on 16 vCPUs (Intel Xeon).", "Together these used 19 vCPU-hours."]}}